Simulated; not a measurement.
{"formula": "TiV3O8", "space_group": "Cc", "property": "orbital make-up of the electronic states", "method": {"name": "r²SCAN+U (U = 1.4 eV on Ti and 1 eV on V), with Löwdin's projections of the states", "program": "our DFT code", "known_error": "In our tests on eleven compounds of Cr to Ni, VASP's U, which acts on other orbitals than our DFT code's, gave the d states 1 to 9 points more of the valence edge, in one made the lowest empty state another band's, and moved the d states' centre up by up to 0.4 eV and the anion's p down by up to 0.6 in the five where those were compared, while another choice of orbitals often changes a share by 10 to 60% of itself."}, "notes": ["Our DFT code projects the states on free atoms' orbitals, made orthogonal by Löwdin's method, and our own script averages over energy, so counts and shares are approximate.", "A shell's centre is the mean energy of the middle 80% of its filled states, over all its element's atoms, and its marks are the means around their 10% and 90% points. Its count includes its share of the bonds, so a formally empty shell has one too.", "What a shell has below the lowest energy that is counted, as in the 2s bands of N, O and F, is left out, so its count can be short.", "Energies are from the valence-band top, and states are counted down to −12 eV. A shell may have gaps between its marks, so its centre is a mean and needn't be a level. Weight in a distant band can pull a mark far out, and the centre too.", "The U lowers the filled states of the shell that it acts on and raises the empty ones, so these figures depend on its size.", "The shares of the highest filled and the lowest empty state are means over any states that are degenerate with them. Those within 0.3 eV can differ, since a flatter band nearby can outweigh that state.", "The rest of the states lies in shells that aren't named, such as most elements' outer s, or in no orbital, as between the atoms. Most metals' empty p shells aren't projected on, so their neighbours' counts and shares take in part of that weight.", "The remaining notes are on the crystal's structure and ground state.", "r²SCAN+U can choose the wrong magnetic order, or give one to a crystal that really has none.", "A U can give moments to a compound with one d electron that really has none, as it does the metal SrVO₃, and VO₂, whose ions really pair."], "caution": "The crystal's structure or ground state is in some doubt; see the notes after the results.", "structure": {"cell": {"a": 14.854, "b": 3.713, "c": 12.198, "beta": 124.21}, "sites": [["Ti", "4a", 0, 0.2423, 0], ["V", "4a", 0.0187, 0.3023, 0.3102], ["V", "4a", 0.2085, 0.2002, 0.2955], ["V", "4a", 0.2268, 0.2585, 0.6087], ["O", "4a", 0.0098, 0.2451, 0.8318], ["O", "4a", 0.0329, 0.2577, 0.486], ["O", "4a", 0.0462, 0.2439, 0.1798], ["O", "4a", 0.1757, 0.2505, 0.4225], ["O", "4a", 0.1894, 0.2417, 0.1141], ["O", "4a", 0.2104, 0.2595, 0.7624], ["O", "4a", 0.3602, 0.2538, 0.6851], ["O", "4a", 0.36, 0.2524, 0.4169]], "relaxed_in": "r²SCAN+U (U = 1.4 eV on Ti and 1 eV on V)", "starting_structure": "a calculated one from the Alexandria database"}, "values": {"filled_shells": {"Ti 3d": {"electrons_per_atom": 1.9, "centre_eV": -4.82, "lower_mark_eV": -6.5, "upper_mark_eV": -2.6}, "V 3d": {"electrons_per_atom": 2.9, "centre_eV": -4.1, "lower_mark_eV": -6.5, "upper_mark_eV": -0.6}, "O 2p": {"electrons_per_atom": 4.9, "centre_eV": -4.43, "lower_mark_eV": -6.4, "upper_mark_eV": -2.6}}, "shares_within_0.3_eV_of_the_valence_band_top_percent": {"V 3d": 74, "O 2p": 22, "Ti 3d": 2, "the rest": 3}, "shares_within_0.3_eV_of_the_conduction_band_bottom_percent": {"V 3d": 80, "O 2p": 16, "Ti 3d": 2, "the rest": 2}, "shares_of_the_highest_filled_state_percent": {"V 3d": 71, "O 2p": 25, "Ti 3d": 1, "the rest": 3}, "shares_of_the_lowest_empty_state_percent": {"V 3d": 81, "O 2p": 14, "Ti 3d": 3, "the rest": 1}, "other_spins_edge_below_the_valence_band_top_eV": 2.19, "other_spins_edge_above_the_conduction_band_bottom_eV": 0.86, "top_and_bottom_have_opposite_spins": false}, "ground_state": {"method": "r²SCAN+U", "program": "our DFT code", "energy_above_hull_meV_per_atom": 22, "magnetic_order": "ferromagnetic", "kind_of_order_is_decided_in_this_method": false}, "notes_on_the_results": {"notes": ["The remaining notes are on the crystal's structure and ground state.", "The magnetic order is undecided, since the lowest states are too close to rank with confidence.", "The gap depends on the order: in r²SCAN+U and on the same k-points, another state, with opposed spins and no net moment, has a gap that is 0.25 eV wider.", "The electrons with a U may settle in several states, and this is the lowest that a search found in this cell."]}, "run_times": {"this_property": ["Our DFT code, r²SCAN+U single point with density of states (24 atoms, 8×8×8 k-mesh, 16×16×16 k-mesh for the density of states, spin-polarised): 20 min on 16 vCPUs (AMD EPYC)."]}}